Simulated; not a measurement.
{"formula": "Sr2(CN2)Cl2", "space_group": "C2/m", "property": "point defect", "of": {"defect": "N on Cl's site"}, "method": {"name": "HSE06 supercell at one k-point, with the atoms held where r²SCAN left them after a search in PBEsol, and corrected for its size", "program": "VASP 6.6.1, with our DFT code for the band gap and the permittivities, and pydefect 0.10.1 for the correction"}, "notes": ["Charges from +2 to −2 were calculated, in a supercell of 56 atoms whose images lie 11.2 Å apart. There, at one mean-value k-point, away from Γ, VASP relaxed 21 defect structures with PBEsol, and then, with r²SCAN, the best at each charge that the defect held. A relaxation stops, often at its first step in the second functional, once it is predicted to gain under 4 meV more in the first or 8 meV in the second, and that gain is counted. One that runs out of steps may have up to 50 meV left. The size correction (after Kumagai and Oba) uses a static permittivity of 6.3 to 7.9 by axis.", "The remaining notes are on the crystal's structure and ground state.", "The gap in r²SCAN is typically 20 to 30% too narrow, by our tests."], "caution": "Some of these results are doubtful; see the notes after them.", "values": {"host_band_gap_eV": 5.46, "stable_charges": [1, 0, -1, -2], "transition_levels": [{"charges": "+1/0", "above_valence_band_eV": 1.16, "below_conduction_band_eV": 4.3}, {"charges": "0/-1", "above_valence_band_eV": 2.69, "below_conduction_band_eV": 2.78}, {"charges": "-1/-2", "above_valence_band_eV": 3.56, "below_conduction_band_eV": 1.9}]}, "structure": {"cell": {"a": 9.655, "b": 4.267, "c": 7.275, "beta": 97.98}, "sites": [["Sr", "4i", 0.3179, 0, 0.2284], ["C", "2a", 0, 0, 0], ["N", "4i", 0.1151, 0, 0.946], ["Cl", "4i", 0.37, 0, 0.6488]], "relaxed_in": "r²SCAN", "starting_structure": "a measured one from the Crystallography Open Database"}, "ground_state": {"method": "r²SCAN", "program": "our DFT code", "energy_above_hull_meV_per_atom": 0, "magnetic_order": "none"}, "notes_on_the_results": {"notes": ["VASP then ran HSE06 on five of the defect's structures and on the perfect cell, with the atoms held. Those are the states that were stable in r²SCAN or might become so, and the hybrid hasn't tested any other charge. The valence-band top is the perfect cell's highest level, moved by r²SCAN's step from its k-point to the true top, and the gap of 5.5 eV is HSE06's by our DFT code.", "As the Fermi level rises through the gap, the defect's charge goes from +1 to 0, then −1, then −2. (+1/0) lies 1.16 eV above the valence-band top and 4.30 eV below the conduction-band bottom. (0/−1) lies 2.69 eV above the valence-band top and 2.78 eV below the conduction-band bottom. (−1/−2) lies 3.56 eV above the valence-band top and 1.90 eV below the conduction-band bottom.", "Counting from the valence-band top, the study from r²SCAN's energies, in the same gap, has (+2/+1) at 0.26 eV; (+1/0) at 0.99 eV; (0/−1) at 2.53 eV; (−1/−2) at 3.53 eV. Not all of that study's levels are settled.", "At a charge of −2, it has 4 Sr at 2.45 to 2.48 Å, 5 N at 3.47 to 3.85 Å, 1 C at 3.62 Å and 3 Cl at 3.66 Å, where Cl had 4 Sr at 3.02 Å, 2 C at 3.43 Å, 5 N at 3.49 to 3.66 Å and 3 Cl at 3.53 to 3.64 Å (of which 1 C is now 3.63 Å away), and one Sr atom has moved 0.8 Å towards the defect's site. At a charge of −1, with one unpaired electron and 93% of the atoms' spin on one N, it has 4 Sr at 2.58 to 2.72 Å, 5 N at 3.47 to 3.81 Å, 2 C at 3.53 to 3.58 Å and 3 Cl at 3.59 to 3.66 Å, where Cl had 4 Sr at 3.02 Å, 2 C at 3.43 Å, 5 N at 3.49 to 3.66 Å and 3 Cl at 3.53 to 3.64 Å. At a charge of 0, with two unpaired electrons and 95% of the atoms' spin on one N, it has 3 Sr at 2.73 to 2.79 Å, 3 Cl at 3.31 to 3.66 Å and 3 N at 3.46 to 3.79 Å, where Cl had 4 Sr at 3.02 Å, 2 C at 3.43 Å, 5 N at 3.49 to 3.66 Å and 3 Cl at 3.53 to 3.64 Å (of which 1 Sr is now 3.50 Å away, 2 C are now 3.69 Å away and 2 N are now 3.99 Å away), and lies 0.5 Å off the site. At a charge of +1, with one unpaired electron and 89% of the atoms' spin on one N, it has 2 Cl at 1.72 to 3.37 Å and 2 Sr at 2.61 Å, where Cl had 4 Sr at 3.02 Å, 2 C at 3.43 Å, 5 N at 3.49 to 3.66 Å and 3 Cl at 3.53 to 3.64 Å (of which 2 Sr are now 4.00 to 4.85 Å away, 2 C are now 4.25 to 5.22 Å away, 5 N are now 3.86 to 5.57 Å away and 1 Cl is now 4.14 Å away), and lies 2.0 Å off the site.", "At a charge of +2, HSE06 leaves a force of 0.9 eV/Å, net of any in the perfect cell, on an atom of a localised state that misses being stable by 0.00 eV, so that state might gain up to some tenths of an eV by relaxing.", "Each charge's spin was chosen at a k-point that splits degenerate levels, and in PBEsol unless another came close there, so a higher one may be the true one. At a charge of +1 it has moved so far that it is really an interstitial beside a vacancy. Only the nearest neighbours are listed, so longer bonds may be left out.", "HSE06 often makes so wide a gap too narrow, by a few tenths of an eV or, in the widest, by over 2 eV, so levels may lie further from one edge or both than is given, and one just inside the true gap may be missed."], "on_the_method": {"known_error": "This sort of defect wasn't checked systematically, but donors' levels deeper than 0.1 eV were 0.3 eV from measured ones on average, and anion vacancies' 0.5 eV."}}, "run_times": {"this_property": ["Our DFT code, r²SCAN single point (7 atoms, 72 k-points): 5 s on 4 vCPUs (AMD EPYC).", "Our DFT code, HSE06 single point with band energies (7 atoms, 36 k-points, bands at 3 k-points): 30 s on 16 vCPUs (Intel Xeon).", "Our DFT code, r²SCAN single point with band energies (7 atoms, 162 k-points, bands at 4 k-points): 5 s on 4 vCPUs (AMD EPYC).", "Our DFT code, r²SCAN DFPT Γ-point phonons, permittivity and Born charges with their ground state (7 atoms, 72 k-points, further k-points of its own for the field's response): 8 s on 16 vCPUs (AMD EPYC).", "pydefect, finite-size charge corrections, 23 runs: 1 to 5 s each on 4 vCPUs, summing to 56 s.", "Its runs, timed or not, include those on the perfect crystal, and the semilocal search for the defect's structures."]}}